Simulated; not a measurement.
{"formula": "Zr2Pt", "space_group": "Pnma", "property": "optical response and colour of a metal", "method": {"name": "r²SCAN", "program": "dft", "known_error": "In our tests on 21 metals, its reflectance near 633 nm missed the measured one by 4 percentage points in the median, but by 19 to 28 in copper, TiN and AuAl₂, and in an earlier test by 38 in VN."}, "notes": ["The spectrum is that of independent particles, without local fields or spin–orbit coupling. The free electrons' damping isn't calculated, but taken as 0.1 eV. The transitions between bands are smeared by 0.1 eV, and their lifetimes, which would smooth peaks and dips, are left out.", "A reflectance is a flat surface's at normal incidence, and the colour is that of its mirror reflection in daylight. They and ε are means over polarisations. The film is free-standing and has that mean ε, and the sunlight is AM1.5G. The sphere is far smaller than the wavelength, and a value for a range is a mean over photon energy.", "The lowest plasmon is taken as the first energy at which ε₁ rises through zero with an ε₂ under 2, or under 5 if that zero is sharp. The strongest peak of energy loss can lie far higher. Over 8 eV ε₁ often grazes zero, so the plasmon can be many eV wide, and another zero could have counted. Its energy hasn't been tested against measurement."], "caution": "The crystal's structure or ground state is in some doubt; see the notes after the results.", "values": {"unscreened_plasma_energy_of_free_electrons_eV": 2.02, "least_unscreened_plasma_energy_over_polarisations_eV": 1.56, "polarisation_of_plasmon_and_onset": "along a", "lowest_plasmon_eV": 14.61, "interband_onset_eV": null, "reflectance_percent": {"450 nm": 47, "550 nm": 49, "633 nm": 52, "650 nm": 52}, "permittivity_at_633_nm": {"ε1": 2.8, "ε2": 20}, "interband_ε2": {"0.5 eV": 59, "0.75 eV": 45, "1 eV": 37, "1.25 eV": 32, "1.5 eV": 26, "2 eV": 20, "3 eV": 15, "5 eV": 13}, "colour_CIELAB": {"L*": 76, "a*": 1, "b*": 3, "C*": 3}, "sunlight_absorbed_by_an_opaque_piece_percent": 45, "daylight_through_a_10_nm_film_percent": 25, "width_of_hyperbolic_range_eV": 0.0, "absorption_of_a_small_sphere_in_water_um2_per_um3": {"400 to 700 nm": 14, "700 to 1350 nm": 4.8}, "mean_interband_ε2_from_800_to_2500_nm": 39}, "structure": {"cell": {"a": 6.697, "b": 4.549, "c": 8.223}, "sites": [["Zr", "4c", 0.0091, 0.25, 0.1777], ["Zr", "4c", 0.1565, 0.25, 0.5846], ["Pt", "4c", 0.252, 0.25, 0.9096]], "relaxed_in": "r²SCAN", "starting_structure": "a calculated one from the Alexandria database"}, "ground_state": {"method": "r²SCAN", "program": "dft", "energy_above_hull_meV_per_atom": 16, "magnetic_order": "none"}, "notes_on_the_results": {"notes": ["The free electrons' plasma energy is 2.02 eV (2.6 along a, 1.7 along b and 1.6 along c). The plasmon is given for light polarised along a, where the crystal conducts best. That polarisation's ε₁ first rises through zero at 1.75 eV, but with an ε₂ of 19 that is too damped to count as a plasmon. The lowest zero that is sharp, or has little loss, is the plasmon at 14.61 eV.", "Up to 8 eV, the mean ε₂ of the transitions between bands has a local peak of 14 at 4.8 eV. For light polarised along a, the ε₂ of the transitions between bands is already over 1 at 0.3 eV, the lowest energy that is looked at, so no onset is given. A clear window, in which it stays under 1 just above the plasmon, is looked for only where the plasmon lies under 5 eV.", "At 633 nm, depending on the polarisation, it reflects 50% along a, 49% along b and 56% along c, a contrast of 8 points by the unrounded values.", "The absorption of a small sphere of it in water has no strong, clear peak between 0.5 and 5 eV, but rises to 42 μm² per μm³ by 5 eV. The sphere's plasmon needs ε₁ near −3.5 and a small ε₂.", "From 0.3 eV, the lowest energy that is looked at, to 1.75 eV, ε₁ is negative for one polarisation and positive for another, and that is the widest of several such stretches. But to count as hyperbolic it has to be larger in size than ε₂ in both, and no such range is 0.05 eV wide. Within that stretch it comes nearest at 0.60 eV, where ε is −19 + 66i along a, 28 + 53i along b and 29 + 46i along c.", "The remaining notes are on the crystal's structure and ground state.", "The crystal lies 16 meV per atom above another structure of this formula, one built by analogy with a form of Zr₂Ni, in space group I4/mcm."]}, "run_times": {"this_property": ["r²SCAN single point with independent-particle optics (12 atoms, 240 k-points, 120-point k-mesh for the optics, 218 bands, k·p interpolation between the k-points): 90 s on 4 vCPUs (AMD EPYC)."]}}